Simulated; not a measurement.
{"formula": "Zr3NbAl2", "space_group": "P-3m1", "property": "relaxed structure and formation energy", "method": {"name": "r²SCAN", "program": "dft", "known_error": "On alloys and other crystals with few anions or none in our tests, it missed measured formation enthalpies by 0.05 eV per atom and volumes by 1.5% on average. Its competing phases and elements may have used any of our builds. Put on one zero, their energies agreed within 0.13 meV per atom in nine of ten, but about one magnetic run in fifty ended in another state."}, "notes": ["A learned potential took the relaxation's first steps, and DFT finished it. No distortion of lower symmetry was looked for, except any that an order of spins or orbitals brings, so the crystal may be unstable against one.", "The hull is built from a list of measured and predicted phases of these elements, in the same method. Most of those were relaxed by a learned potential and then loosely by DFT, which in a few left the potential's cell as it was.", "In our tests the cohesive energies of 22 transition metals missed by 0.4 eV per atom on average, and a compound carries its elements' errors in proportion.", "The states at the Fermi level are averaged over about 0.1 eV.", "A label such as Zr1 counts that element's sites, in the structure's order.", "The formation energy is relative to ω-Zr (lower in r²SCAN than its usual form), bcc Nb and fcc Al.", "Our list of phases has no other structure of this formula, so none was compared."], "caution": "Some of these results are doubtful; see the notes after them.", "values": {"formation_energy_eV_per_atom": -0.372, "energy_above_hull_meV_per_atom": 28, "cohesive_energy_eV_per_atom": 5.49, "band_gap_eV": 0.0, "states_at_fermi_level_per_eV_per_atom": 0.71, "unenhanced_sommerfeld_coefficient_mJ_per_K2_per_mol_of_atoms": 1.66, "density_g_per_cm3": 5.92, "volume_Å3_per_atom": 19.67, "magnetic_order": "antiferromagnetic", "kind_of_order_is_decided_in_this_method": true, "net_moment_μB_per_formula_unit": 0.0, "dimensions_of_bonding": 3, "is_polar": false, "nearest_neighbours_Å": {"Zr–Al": 2.81, "Zr–Nb": 2.88}, "neighbours": {"Zr1": "2 Nb at 2.88 Å, 6 Al at 3.13 Å and 6 Zr at 3.21 Å", "Zr2": "5 Al (3 at 2.81, 1 at 2.82 and 1 at 2.95 Å), 3 Nb at 3.10 Å and 3 Zr at 3.21 Å", "Nb": "8 Zr (2 at 2.88 and 6 at 3.10 Å) and 6 Al at 3.18 Å", "Al": "8 Zr at 2.81 to 3.13 Å and 3 Nb at 3.18 Å"}, "shortest_distances_of_other_pairs_Å": {"Al–Al": 3.94}, "lowest_mixture_of_other_formulas": [{"formula": "Zr4Al3", "space_group": "P6/mmm", "share_of_atoms": 0.7, "formation_energy_eV_per_atom": -0.512, "structure_is_from": "the Materials Project"}, {"formula": "Nb", "share_of_atoms": 0.167}, {"formula": "Zr3Al", "space_group": "Pm-3m", "share_of_atoms": 0.133, "formation_energy_eV_per_atom": -0.309, "structure_is_from": "the Materials Project"}], "energy_above_that_mixture_meV_per_atom": 28}, "structure": {"cell": {"a": 4.86, "c": 5.769}, "sites": [["Zr", "1a", 0, 0, 0], ["Zr", "2d", "1/3", "2/3", 0.2709], ["Nb", "1b", 0, 0, 0.5], ["Al", "2d", "1/3", "2/3", 0.7604]], "relaxed_in": "r²SCAN", "before_relaxation": {"source": "a guess, made by putting other elements into another crystal's structure, and relaxing or resizing it with learned potentials", "space_group": "P-3m1", "cell": {"a": 4.856, "c": 5.8}, "sites": [["Zr", "1a", 0, 0, 0], ["Zr", "2d", "1/3", "2/3", 0.2772], ["Nb", "1b", 0, 0, 0.5], ["Al", "2d", "1/3", "2/3", 0.7645]]}}, "notes_on_the_results": {"notes": ["The relaxed crystal is itself among the listed phases, one built by analogy with a form of Ti₃NbAl₂.", "Only some starts reach its moments, and DFT often gives such a metal moments that the real one lacks, so this one's may not be real."]}, "run_times": {"relaxation_and_ground_state": ["The learned potential PET-MAD, first guess at the structure, which DFT may not use (6 atoms): 15 s on 4 vCPUs (AMD EPYC).", "r²SCAN single point, 13 runs: from 5 s (6 atoms, 100 k-points, spin-polarised) to 17 s (12 atoms, 144 k-points, spin-polarised, light settings) on 4 vCPUs (AMD EPYC), summing to 2.0 min.", "r²SCAN single point, 4 runs (12 atoms, spin-polarised): from 9 s (144 k-points, light settings) to 15 s (500 k-points) on 16 vCPUs (AMD EPYC), summing to 47 s.", "r²SCAN relaxation, 5 runs: from 7 s (6 atoms, 900 k-points, 4 steps) to 18 s (12 atoms, 243 k-points, spin-polarised, 4 steps) on 16 vCPUs (AMD EPYC), summing to 65 s.", "r²SCAN single point with band energies (12 atoms, 500 k-points, bands at 139 k-points, spin-polarised): 24 s on 16 vCPUs (AMD EPYC).", "Together these used 45 vCPU-minutes."]}}